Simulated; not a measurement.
{"formula": "MnCuAl2", "space_group": "P4/mmm", "property": "optical response and colour of a metal", "method": {"name": "r²SCAN", "program": "dft", "known_error": "In our tests on 21 metals, its reflectance near 633 nm missed the measured one by 4 percentage points in the median, but by 19 to 28 in copper, TiN and AuAl₂, and in an earlier test by 38 in VN."}, "notes": ["The spectrum is that of independent particles, without local fields or spin–orbit coupling. The free electrons' damping isn't calculated, but taken as 0.1 eV. The transitions between bands are smeared by 0.1 eV, and their lifetimes, which would smooth peaks and dips, are left out.", "A reflectance is a flat surface's at normal incidence, and the colour is that of its mirror reflection in daylight. They and ε are means over polarisations. The film is free-standing and has that mean ε, and the sunlight is AM1.5G. The sphere is far smaller than the wavelength, and a value for a range is a mean over photon energy. The dip is the lowest clear local minimum from 390 to 750 nm, and its place is only rough.", "r²SCAN puts the filled d bands of Cu too high, so any transitions from them begin too low, in a true metal by some tenths of an eV. These are the figures of the magnetic order that is given, and can change much with that order. The plasma energy and colour can be far off if the moments are false.", "The lowest plasmon is taken as the first energy at which ε₁ rises through zero with an ε₂ under 2, or under 5 if that zero is sharp. The strongest peak of energy loss can lie far higher. Over 8 eV ε₁ often grazes zero, so the plasmon can be many eV wide, and another zero could have counted. Its energy hasn't been tested against measurement.", "The remaining notes are on the crystal's structure and ground state.", "r²SCAN can give a metal moments that are too large, or that the real one lacks, and can choose the wrong order."], "values": {"unscreened_plasma_energy_of_free_electrons_eV": 4.63, "least_unscreened_plasma_energy_over_polarisations_eV": 4.44, "polarisation_of_plasmon_and_onset": "none, as they are those of the mean ε", "lowest_plasmon_eV": 17.63, "interband_onset_eV": null, "reflectance_percent": {"450 nm": 60, "550 nm": 57, "633 nm": 57, "650 nm": 57}, "permittivity_at_633_nm": {"ε1": 0.58, "ε2": 26}, "dip_in_reflectance": {"wavelength_nm": 550, "reflectance_percent": 56}, "interband_ε2": {"0.5 eV": 49, "0.75 eV": 44, "1 eV": 43, "1.25 eV": 34, "1.5 eV": 29, "2 eV": 26, "3 eV": 15, "5 eV": 10}, "colour_CIELAB": {"L*": 81, "a*": 0, "b*": -2, "C*": 2}, "sunlight_absorbed_by_an_opaque_piece_percent": 38, "daylight_through_a_10_nm_film_percent": 17, "width_of_hyperbolic_range_eV": 0.0, "absorption_of_a_small_sphere_in_water_um2_per_um3": {"400 to 700 nm": 13, "700 to 1350 nm": 4.5}, "mean_interband_ε2_from_800_to_2500_nm": 40}, "structure": {"cell": {"a": 2.811, "c": 6.75}, "sites": [["Mn", "1a", 0, 0, 0], ["Cu", "1b", 0, 0, 0.5], ["Al", "2h", 0.5, 0.5, 0.2576]], "relaxed_in": "r²SCAN", "starting_structure": "a calculated one from the Materials Project"}, "ground_state": {"method": "r²SCAN", "program": "dft", "energy_above_hull_meV_per_atom": 0, "magnetic_order": "antiferromagnetic"}, "notes_on_the_results": {"notes": ["The free electrons' plasma energy is 4.63 eV (4.7 across c and 4.4 along c). The mean ε₁ first rises through zero at 1.76 eV, but with an ε₂ of 26 that is too damped to count as a plasmon. The lowest zero that is sharp, or has little loss, is the plasmon at 17.63 eV.", "The mean ε₂ of the transitions between bands is already over 1 at 0.3 eV, the lowest energy that is looked at, so no onset is given. A clear window, in which it stays under 1 just above the plasmon, is looked for only where the plasmon lies under 5 eV.", "At 633 nm, by axis, ε is −0.59 + 24i across c and 2.9 + 30i along c.", "The absorption of a small sphere of it in water has no strong, clear peak between 0.5 and 5 eV, but rises to 52 μm² per μm³ by 5 eV. The sphere's plasmon needs ε₁ near −3.5 and a small ε₂.", "From 1.70 eV to 2.05 eV, ε₁ is negative for one polarisation and positive for another, and that is the widest of several such stretches. But to count as hyperbolic it has to be larger in size than ε₂ in both, and no such range is 0.05 eV wide. Within that stretch it comes nearest at 1.74 eV, where ε is −0.96 + 26i across c and 1.2 + 26i along c."]}, "run_times": {"this_property": ["r²SCAN single point with independent-particle optics (8 atoms, 1,944 k-points, 44 empty bands, k·p interpolation between the k-points, spin-polarised): 8.1 min on 16 vCPUs (AMD EPYC)."]}}